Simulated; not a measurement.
{"material": "Sb(0001) on SiO₂(110) (rutile structure)", "family": "metal films on oxides and halides", "design": {"metal": "Sb(0001)", "substrate": "r-SiO2(110)"}, "interface": "Sb(0001) on SiO₂(110) (rutile structure)", "metal_structure": "α-arsenic", "model": "A clean film on a clean face, at 0 K. It is strained to a common cell with at least six of its atoms to a layer, and never to a smaller one or a multiple of that, even where the two lattices match, so it usually meets the face at many different sites. The work of adhesion is the work to part them, or twice the metal's surface energy if that is less. The contact angle follows from it by the Young–Dupré equation.", "method": "r²SCAN+rVV10 with PAW at 450 eV, in the DFT code. The learned potential PET-MAD searched for the face's reconstruction and the film's placing, and DFT relaxed the lowest that it found, with the ceramic's lower half held and the film's outer layers rigid. There is no dipole correction. The ceramic's surface energy is the mean for slabs of six and of seven layers, which give 1.68 and 1.69 J/m², by r²SCAN+rVV10, with its own PAW datasets and a smooth cutoff centred on 540 eV. Those two had every atom free, 0.05 eV of smearing and a dipole correction. The metal's surface energy is for the film's own strain, by r²SCAN+rVV10, with its own PAW datasets and a smooth cutoff centred on 300 eV. The crystal was strained in the plane as the film is, and its planes' spacing was relaxed. A slab of eight such planes, with one cell in the plane and so no room to reconstruct, was relaxed along its normal, and counted from that crystal. Left free, its planes had moved sideways by under 0.5 Å. With no strain that method gives 0.29 J/m², against 0.30 at 450 eV in the DFT code. Each material's crystal, the ceramic's surface energy and an insulator's band edges were calculated once beforehand, and aren't among this design's timed runs. The crystals and edges are from the DFT code.", "check_against_measurements": {"summary": "The work of adhesion was compared with published wetting, mostly read at second hand (Harding 1970, Ogino 1973, Li 1992, Gladkikh 2015, and others). Nearly all is of liquid drops, whose works were divided by 0.78, the median ratio of the liquids' measured tensions to the calculated surface energies. On 46 pairs, changes were 0.73 J/m² off, against 0.84 for predicting none, but changes of substrate alone were no better than predicting none, and Fe, Co and Ni on silica came out about 1 J/m² too low. So the least change is supported only for a change of metal. A single contact angle, fitted to all pairs, does better, at 0.60. Pairs that reacted in the laboratory were left out, though some are allowed here, such as Ti on MgO. The angle was not scored, and the height and the barrier are unchecked. Three pairs that were found later, on Y₂O₃ and BaTiO₃, were missed by 0.4 to 0.6 J/m², and leave those figures nearly as they are. Only 16 of the listed crystals were compared, so the rest are unchecked, as are films of Sb, Bi and compounds.", "properties": {"work of adhesion": {"bar": "missed, with an error in a change of 0.73 J/m² where at most 0.45 was allowed, and 73% of signs right where 80% were needed", "least_change_taken_as_resolved": "0.8 J/m²"}}, "failed": {"a work of adhesion's change between two substrates": "an error in a change of 0.68 J/m², against a bar of 0.45 and 0.60 for predicting no change"}}, "caution": "Some of these results are doubtful; see the notes after them.", "work_of_adhesion_J_per_m2": 0.29, "work_to_part_J_per_m2": 0.29, "work_to_part_before_sides_relax_J_per_m2": 0.32, "work_to_part_by_PET_MAD_J_per_m2": 0.22, "given_back_as_sides_relax_J_per_m2": {"film": 0.01, "ceramic": 0.01}, "contact_angle_degrees": 101, "metal_surface_energy_J_per_m2": 0.36, "ceramic_surface_energy_mean_of_both_faces_J_per_m2": 1.68, "first_layer_above_highest_ceramic_atom_angstrom": 2.71, "first_layer_to_nearest_ceramic_atom": {"Sb–O": {"least_angstrom": 2.91, "mean_angstrom": 3.3, "film_atoms": 8, "film_atoms_near_the_least": 4, "near_means_within_angstrom": 0.35}, "Sb–Si": {"least_angstrom": 3.86, "mean_angstrom": 4.0, "film_atoms": 8, "film_atoms_near_the_least": 8, "near_means_within_angstrom": 0.35}}, "in_the_top_angstrom_of_a_cell_of_the_bare_face": "1 O and 1 Si", "area_angstrom2": 141.8, "film_principal_strains": [0.0626, 0.0283], "angle_as_laid_between_film_shortest_in_plane_bond_and_face_shortest_repeat_degrees": 18.8, "k_mesh": [3, 2, 1], "electron_barrier_with_HSE06_edges_eV": 3.0, "ceramic_HSE06_gap_on_its_mesh_eV": 7.74, "barrier_range_over_the_middle_atoms_eV": 2.54, "barrier_definition": "The bulk's HSE06 conduction edge, lined up on the electrostatic potential at the slab's middle atoms, less the slab's r²SCAN+rVV10 Fermi level. The range is the span of those atoms' line-ups. That span is between single sites of a thin, relaxed slab, and isn't the mean's error. In 173 test designs the innermost atoms alone moved the mean by at most about 0.25 eV.", "bulk_HSE06_and_r2SCAN_edges_seconds_on_16_CPUs": 4, "crystals": ["SiO₂ is indexed in P42/mnm, with a = 4.175 Å, c = 2.668 Å, as DFT relaxed it. It started from the Crystallography Open Database's entry 9005796, which PET-MAD relaxed first.", "Sb is indexed in R-3m, with a = 4.328 Å, c = 11.344 Å, as DFT relaxed it. It started from the Crystallography Open Database's entry 9009655, which PET-MAD relaxed first."], "structure_relaxed_by_PET_MAD": {"cell_angstrom": [[-5.905, -5.336, 0.0], [11.81, -13.34, 0.0], [0.0, 0.0, 31.048]], "elements": ["O", "O", "O", "O", "O", "O", "O", "O", "O", "Si", "Si", "Si", "Si", "Si", "Si", "Si", "Si", "Si", "O", "O", "O", "O", "O", "O", "O", "O", "O", "O", "O", "O", "O", "O", "O", "O", "O", "O", "Si", "Si", "Si", "Si", "Si", "Si", "Si", "Si", "Si", "O", "O", "O", "O", "O", "O", "O", "O", "O", "O", "O", "O", "O", "O", "O", "O", "O", "O", "Si", "Si", "Si", "Si", "Si", "Si", "Si", "Si", "Si", "O", "O", "O", "O", "O", "O", "O", "O", "O", "O", "O", "O", "O", "O", "O", "O", "O", "O", "Si", "Si", "Si", "Si", "Si", "Si", "Si", "Si", "Si", "O", "O", "O", "O", "O", "O", "O", "O", "O", "O", "O", "O", "O", "O", "O", "O", "O", "O", "Si", "Si", "Si", "Si", "Si", "Si", "Si", "Si", "Si", "O", "O", "O", "O", "O", "O", "O", "O", "O", "O", "O", "O", "O", "O", "O", "O", "O", "O", "Si", "Si", "Si", "Si", "Si", "Si", "Si", "Si", "Si", "O", "O", "O", "O", "O", "O", "O", "O", "O", "Sb", "Sb", "Sb", "Sb", "Sb", "Sb", "Sb", "Sb", "Sb", "Sb", "Sb", "Sb", "Sb", "Sb", "Sb", "Sb", "Sb", "Sb", "Sb", "Sb", "Sb", "Sb", "Sb", "Sb", "Sb", "Sb", "Sb", "Sb", "Sb", "Sb", "Sb", "Sb", "Sb", "Sb", "Sb", "Sb", "Sb", "Sb", "Sb", "Sb", "Sb", "Sb", "Sb", "Sb", "Sb", "Sb", "Sb", "Sb"], "positions_angstrom": [[8.857, -10.675, 5.5], [2.952, -13.343, 5.5], [2.952, -10.675, 5.5], [2.952, -5.339, 5.5], [2.952, -8.007, 5.5], [-2.952, -8.007, 5.5], [-2.952, -5.339, 5.5], [-2.952, -2.671, 5.5], [8.857, -13.343, 5.5], [2.953, -14.676, 6.499], [2.953, -12.009, 6.499], [2.953, -9.341, 6.499], [2.953, -4.005, 6.499], [2.953, -6.673, 6.499], [-2.952, -6.673, 6.499], [-2.952, -4.005, 6.499], [8.858, -14.676, 6.499], [8.858, -12.009, 6.499], [6.994, -9.34, 6.539], [1.089, -12.008, 6.539], [1.089, -9.34, 6.539], [1.089, -4.004, 6.539], [1.089, -6.672, 6.539], [1.089, -1.336, 6.539], [6.994, -17.343, 6.539], [6.994, -14.676, 6.539], [6.994, -12.008, 6.539], [4.817, -14.676, 6.538], [4.817, -12.008, 6.538], [4.817, -9.34, 6.538], [-1.088, -9.34, 6.538], [4.817, -6.672, 6.538], [-1.088, -6.672, 6.538], [-1.088, -4.004, 6.538], [-1.088, -1.336, 6.538], [4.817, -17.343, 6.538], [5.905, -16.009, 6.781], [5.905, -13.341, 6.781], [5.905, -10.674, 6.781], [0.0, -10.674, 6.781], [5.905, -8.006, 6.781], [0.0, -8.006, 6.781], [0.0, -5.338, 6.781], [0.0, -2.67, 6.781], [0.0, -0.002, 6.781], [8.858, -10.672, 7.809], [2.953, -13.34, 7.809], [2.953, -10.672, 7.809], [2.953, -5.337, 7.809], [2.953, -8.004, 7.809], [-2.952, -8.004, 7.809], [-2.952, -5.337, 7.809], [-2.952, -2.669, 7.809], [8.858, -13.34, 7.809], [5.905, -16.008, 8.478], [5.905, -13.34, 8.478], [5.905, -10.672, 8.478], [-0.0, -10.672, 8.478], [5.905, -8.004, 8.478], [-0.0, -8.004, 8.478], [-0.0, -5.336, 8.478], [-0.0, -2.668, 8.478], [-0.0, -0.001, 8.478], [5.905, -14.674, 9.617], [5.905, -12.006, 9.617], [5.905, -9.338, 9.617], [0.0, -9.338, 9.617], [5.905, -6.67, 9.617], [0.0, -6.67, 9.617], [-0.0, -4.002, 9.617], [-0.0, -1.334, 9.617], [5.905, -17.342, 9.617], [4.099, -14.674, 9.617], [4.099, -12.006, 9.617], [4.099, -9.338, 9.617], [-1.806, -9.338, 9.617], [4.099, -6.67, 9.617], [-1.806, -6.67, 9.617], [-1.806, -4.002, 9.617], [10.004, -14.674, 9.617], [10.004, -12.006, 9.617], [7.71, -9.338, 9.617], [1.806, -12.006, 9.617], [1.806, -9.338, 9.617], [1.806, -4.002, 9.617], [1.806, -6.67, 9.617], [-4.099, -6.67, 9.617], [-4.099, -4.002, 9.617], [7.71, -14.674, 9.617], [7.71, -12.006, 9.617], [8.857, -10.672, 9.617], [2.952, -13.34, 9.617], [2.952, -10.672, 9.617], [2.952, -5.336, 9.617], [2.952, -8.004, 9.617], [-2.952, -8.004, 9.617], [-2.952, -5.336, 9.617], [-2.952, -2.668, 9.617], [8.857, -13.34, 9.617], [5.904, -16.008, 10.77], [5.904, -13.341, 10.769], [5.904, -10.673, 10.769], [0.0, -10.67, 10.768], [5.905, -8.004, 10.769], [-0.001, -8.004, 10.769], [-0.0, -5.337, 10.77], [-0.0, -2.668, 10.768], [-0.0, 0.001, 10.771], [8.858, -10.671, 11.453], [2.953, -13.34, 11.462], [2.952, -10.67, 11.459], [2.952, -5.334, 11.456], [2.952, -8.003, 11.451], [-2.951, -8.004, 11.456], [-2.952, -5.335, 11.457], [-2.954, -2.666, 11.459], [8.857, -13.339, 11.455], [2.948, -14.665, 12.727], [2.95, -12.003, 12.75], [2.955, -9.342, 12.727], [2.95, -4.001, 12.73], [2.956, -6.665, 12.725], [-2.954, -6.664, 12.732], [-2.95, -4.002, 12.738], [8.859, -14.674, 12.735], [8.855, -12.011, 12.722], [6.993, -9.335, 12.717], [1.091, -12.003, 12.716], [1.089, -9.333, 12.72], [1.089, -4.0, 12.716], [1.091, -6.67, 12.718], [1.09, -1.335, 12.714], [6.994, -17.339, 12.721], [6.993, -14.673, 12.719], [6.992, -12.006, 12.711], [4.814, -14.675, 12.724], [4.812, -12.007, 12.721], [4.816, -9.338, 12.715], [-1.09, -9.336, 12.72], [4.816, -6.665, 12.711], [-1.089, -6.669, 12.723], [-1.09, -4.0, 12.716], [-1.09, -1.332, 12.717], [4.814, -17.34, 12.723], [5.905, -16.008, 12.455], [5.902, -13.34, 12.456], [5.902, -10.672, 12.456], [0.002, -10.669, 12.452], [5.904, -8.001, 12.458], [-0.001, -8.001, 12.454], [-0.001, -5.335, 12.459], [-0.001, -2.667, 12.453], [0.001, 0.0, 12.463], [8.844, -10.673, 13.754], [2.953, -13.344, 13.779], [2.948, -10.665, 13.774], [2.951, -5.334, 13.768], [2.967, -8.001, 13.754], [-2.956, -8.002, 13.765], [-2.952, -5.335, 13.77], [-2.947, -2.666, 13.772], [8.853, -13.336, 13.767], [6.461, -19.042, 16.577], [2.046, -20.036, 16.536], [9.438, -22.42, 16.532], [4.976, -23.398, 16.58], [12.39, -25.754, 16.605], [7.919, -26.731, 16.555], [15.368, -29.03, 16.549], [10.895, -30.068, 16.604], [2.508, -22.6, 17.972], [3.991, -18.269, 17.978], [5.447, -25.953, 18.003], [6.965, -21.623, 17.964], [8.417, -29.285, 17.997], [9.892, -24.978, 17.985], [11.412, -32.597, 18.021], [12.888, -28.304, 17.999], [4.444, -20.872, 20.256], [5.921, -16.536, 20.256], [7.397, -24.207, 20.256], [8.873, -19.871, 20.256], [10.349, -27.542, 20.256], [11.826, -23.206, 20.256], [13.302, -30.876, 20.256], [14.778, -26.541, 20.256], [6.413, -19.093, 21.767], [1.984, -20.094, 21.767], [9.365, -22.428, 21.767], [4.936, -23.429, 21.767], [12.318, -25.763, 21.767], [7.889, -26.764, 21.767], [15.27, -29.098, 21.767], [10.841, -30.098, 21.767], [2.476, -22.65, 24.038], [3.952, -18.315, 24.038], [5.429, -25.985, 24.038], [6.905, -21.65, 24.038], [8.381, -29.32, 24.038], [9.857, -24.985, 24.038], [11.334, -32.655, 24.038], [12.81, -28.32, 24.038], [4.444, -20.872, 25.548], [5.921, -16.536, 25.548], [7.397, -24.207, 25.548], [8.873, -19.871, 25.548], [10.349, -27.542, 25.548], [11.826, -23.206, 25.548], [13.302, -30.876, 25.548], [14.778, -26.541, 25.548]]}, "structure_relaxed_by_DFT": {"cell_angstrom": [[-5.905, -5.336, 0.0], [11.81, -13.34, 0.0], [0.0, 0.0, 31.048]], "elements": ["O", "O", "O", "O", "O", "O", "O", "O", "O", "Si", "Si", "Si", "Si", "Si", "Si", "Si", "Si", "Si", "O", "O", "O", "O", "O", "O", "O", "O", "O", "O", "O", "O", "O", "O", "O", "O", "O", "O", "Si", "Si", "Si", "Si", "Si", "Si", "Si", "Si", "Si", "O", "O", "O", "O", "O", "O", "O", "O", "O", "O", "O", "O", "O", "O", "O", "O", "O", "O", "Si", "Si", "Si", "Si", "Si", "Si", "Si", "Si", "Si", "O", "O", "O", "O", "O", "O", "O", "O", "O", "O", "O", "O", "O", "O", "O", "O", "O", "O", "Si", "Si", "Si", "Si", "Si", "Si", "Si", "Si", "Si", "O", "O", "O", "O", "O", "O", "O", "O", "O", "O", "O", "O", "O", "O", "O", "O", "O", "O", "Si", "Si", "Si", "Si", "Si", "Si", "Si", "Si", "Si", "O", "O", "O", "O", "O", "O", "O", "O", "O", "O", "O", "O", "O", "O", "O", "O", "O", "O", "Si", "Si", "Si", "Si", "Si", "Si", "Si", "Si", "Si", "O", "O", "O", "O", "O", "O", "O", "O", "O", "Sb", "Sb", "Sb", "Sb", "Sb", "Sb", "Sb", "Sb", "Sb", "Sb", "Sb", "Sb", "Sb", "Sb", "Sb", "Sb", "Sb", "Sb", "Sb", "Sb", "Sb", "Sb", "Sb", "Sb", "Sb", "Sb", "Sb", "Sb", "Sb", "Sb", "Sb", "Sb", "Sb", "Sb", "Sb", "Sb", "Sb", "Sb", "Sb", "Sb", "Sb", "Sb", "Sb", "Sb", "Sb", "Sb", "Sb", "Sb"], "positions_angstrom": [[8.857, -10.675, 5.5], [2.952, -13.343, 5.5], [2.952, -10.675, 5.5], [2.952, -5.339, 5.5], [2.952, -8.007, 5.5], [-2.952, -8.007, 5.5], [-2.952, -5.339, 5.5], [-2.952, -2.671, 5.5], [8.857, -13.343, 5.5], [2.953, -14.676, 6.499], [2.953, -12.009, 6.499], [2.953, -9.341, 6.499], [2.953, -4.005, 6.499], [2.953, -6.673, 6.499], [-2.952, -6.673, 6.499], [-2.952, -4.005, 6.499], [8.858, -14.676, 6.499], [8.858, -12.009, 6.499], [6.994, -9.34, 6.539], [1.089, -12.008, 6.539], [1.089, -9.34, 6.539], [1.089, -4.004, 6.539], [1.089, -6.672, 6.539], [1.089, -1.336, 6.539], [6.994, -17.343, 6.539], [6.994, -14.676, 6.539], [6.994, -12.008, 6.539], [4.817, -14.676, 6.538], [4.817, -12.008, 6.538], [4.817, -9.34, 6.538], [-1.088, -9.34, 6.538], [4.817, -6.672, 6.538], [-1.088, -6.672, 6.538], [-1.088, -4.004, 6.538], [-1.088, -1.336, 6.538], [4.817, -17.343, 6.538], [5.905, -16.009, 6.781], [5.905, -13.341, 6.781], [5.905, -10.674, 6.781], [0.0, -10.674, 6.781], [5.905, -8.006, 6.781], [0.0, -8.006, 6.781], [0.0, -5.338, 6.781], [0.0, -2.67, 6.781], [0.0, -0.002, 6.781], [8.858, -10.672, 7.809], [2.953, -13.34, 7.809], [2.953, -10.672, 7.809], [2.953, -5.337, 7.809], [2.953, -8.004, 7.809], [-2.952, -8.004, 7.809], [-2.952, -5.337, 7.809], [-2.952, -2.669, 7.809], [8.858, -13.34, 7.809], [5.905, -16.008, 8.478], [5.905, -13.34, 8.478], [5.905, -10.672, 8.478], [-0.0, -10.672, 8.478], [5.905, -8.004, 8.478], [-0.0, -8.004, 8.478], [-0.0, -5.336, 8.478], [-0.0, -2.668, 8.478], [-0.0, -0.001, 8.478], [5.905, -14.674, 9.617], [5.905, -12.006, 9.617], [5.905, -9.338, 9.617], [0.0, -9.338, 9.617], [5.905, -6.67, 9.617], [0.0, -6.67, 9.617], [0.0, -4.002, 9.617], [0.0, -1.334, 9.617], [5.905, -17.342, 9.617], [4.099, -14.674, 9.617], [4.099, -12.006, 9.617], [4.099, -9.338, 9.617], [-1.806, -9.338, 9.617], [4.099, -6.67, 9.617], [-1.806, -6.67, 9.617], [-1.806, -4.002, 9.617], [10.004, -14.674, 9.617], [10.004, -12.006, 9.617], [7.71, -9.338, 9.617], [1.806, -12.006, 9.617], [1.806, -9.338, 9.617], [1.806, -4.002, 9.617], [1.806, -6.67, 9.617], [-4.099, -6.67, 9.617], [-4.099, -4.002, 9.617], [7.71, -14.674, 9.617], [7.71, -12.006, 9.617], [8.857, -10.672, 9.617], [2.952, -13.34, 9.617], [2.952, -10.672, 9.617], [2.952, -5.336, 9.617], [2.952, -8.004, 9.617], [-2.952, -8.004, 9.617], [-2.952, -5.336, 9.617], [-2.952, -2.668, 9.617], [8.857, -13.34, 9.617], [5.904, -16.004, 10.756], [5.904, -13.341, 10.755], [5.906, -10.671, 10.759], [-0.0, -10.667, 10.753], [5.904, -8.003, 10.758], [-0.0, -8.003, 10.755], [0.001, -5.337, 10.761], [0.0, -2.668, 10.752], [-0.001, 0.003, 10.764], [8.858, -10.671, 11.422], [2.951, -13.341, 11.429], [2.954, -10.668, 11.427], [2.951, -5.334, 11.426], [2.951, -8.001, 11.423], [-2.95, -8.005, 11.425], [-2.952, -5.335, 11.427], [-2.954, -2.664, 11.427], [8.858, -13.338, 11.424], [2.944, -14.663, 12.717], [2.95, -12.001, 12.734], [2.958, -9.338, 12.717], [2.947, -3.998, 12.717], [2.956, -6.662, 12.717], [-2.958, -6.663, 12.722], [-2.951, -3.999, 12.726], [8.864, -14.672, 12.721], [8.856, -12.007, 12.71], [6.995, -9.334, 12.693], [1.097, -11.998, 12.673], [1.092, -9.332, 12.692], [1.088, -3.997, 12.691], [1.091, -6.671, 12.695], [1.096, -1.338, 12.675], [7.001, -17.331, 12.693], [6.998, -14.67, 12.69], [6.993, -12.01, 12.69], [4.813, -14.672, 12.699], [4.806, -12.007, 12.678], [4.813, -9.336, 12.691], [-1.092, -9.334, 12.691], [4.816, -6.658, 12.683], [-1.095, -6.672, 12.695], [-1.097, -3.996, 12.676], [-1.09, -1.336, 12.689], [4.814, -17.331, 12.694], [5.907, -16.004, 12.456], [5.901, -13.338, 12.457], [5.902, -10.671, 12.468], [0.004, -10.666, 12.451], [5.906, -7.997, 12.469], [-0.002, -8.0, 12.454], [-0.005, -5.333, 12.476], [-0.001, -2.665, 12.451], [0.004, 0.003, 12.485], [8.834, -10.671, 13.715], [2.952, -13.338, 13.741], [2.947, -10.664, 13.736], [2.946, -5.331, 13.732], [2.979, -7.999, 13.719], [-2.965, -7.998, 13.728], [-2.957, -5.333, 13.734], [-2.942, -2.664, 13.735], [8.868, -13.333, 13.727], [6.433, -19.038, 16.335], [1.993, -20.024, 16.471], [9.554, -22.413, 16.502], [5.084, -23.463, 16.39], [12.341, -25.762, 16.43], [7.887, -26.714, 16.526], [15.447, -29.031, 16.521], [10.983, -30.078, 16.432], [2.558, -22.634, 17.768], [4.04, -18.288, 17.899], [5.49, -25.926, 18.02], [7.003, -21.609, 17.788], [8.461, -29.311, 17.834], [9.929, -24.98, 17.943], [11.428, -32.567, 18.001], [12.917, -28.289, 17.875], [4.437, -20.887, 20.125], [5.913, -16.552, 20.125], [7.389, -24.222, 20.125], [8.866, -19.887, 20.125], [10.342, -27.557, 20.125], [11.818, -23.222, 20.125], [13.294, -30.892, 20.125], [14.77, -26.556, 20.125], [6.405, -19.109, 21.635], [1.976, -20.109, 21.635], [9.358, -22.444, 21.635], [4.929, -23.444, 21.635], [12.31, -25.778, 21.635], [7.882, -26.779, 21.635], [15.263, -29.113, 21.635], [10.834, -30.114, 21.635], [2.469, -22.666, 23.906], [3.945, -18.33, 23.906], [5.421, -26.001, 23.906], [6.897, -21.665, 23.906], [8.374, -29.336, 23.906], [9.85, -25.0, 23.906], [11.326, -32.67, 23.906], [12.802, -28.335, 23.906], [4.437, -20.887, 25.416], [5.913, -16.552, 25.416], [7.389, -24.222, 25.416], [8.866, -19.887, 25.416], [10.342, -27.557, 25.416], [11.818, -23.222, 25.416], [13.294, -30.892, 25.416], [14.77, -26.556, 25.416]]}, "notes_on_the_results": {"warnings": ["The film lies on a thinner slab than the surface energy is for, and wasn't tried on a thicker one.", "To fit the cell, the film's area is enlarged by over 5%. The metal's surface energy is that strained film's. The comparison with measurements used unstrained ones, so it doesn't test this one.", "The work to part, the contact angle and any cap on the work of adhesion are the strained film's too. A thick film or a drop would shed the strain, and its values would need a less strained cell."]}, "run_times": ["search of a film's placings with PET-MAD (210 atoms): 107 s on 16 vCPUs (AMD EPYC).", "r²SCAN+rVV10 relaxation of a slab, 5 runs (48 to 210 atoms): 30 to 421 s each on 16 vCPUs (AMD EPYC, Intel Xeon).", "r²SCAN+rVV10 levels of a slab (210 atoms): 129 s on 16 vCPUs (AMD EPYC).", "r²SCAN+rVV10 relaxation of a metal's crystal and slab, 4 runs (8 atoms): 15 to 84 s each on 16 vCPUs (AMD EPYC, Intel Xeon)."]}